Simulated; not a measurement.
{"formula": "Ba3RhPt6B2", "space_group": "R-3m", "property": "Bader charges", "method": {"name": "r²SCAN, with Bader's analysis of the density", "program": "our DFT code", "known_error": "In our tests on over 100 crystals, our DFT code's and VASP's mean charges of an element differed by 0.01 e in the median, and by about 0.3 e at most, in perchlorates, where our DFT code's match a calculation with all the electrons."}, "notes": ["Sites are numbered by element in the order of the structure's list, and are given only where an element's atoms differ by 0.05 e or more.", "A Bader charge is not an oxidation state: in a salt it's usually smaller, and in an alloy it also counts how the atoms share the space.", "Our own script averages the atoms' charges, and gives any maximum of the density on a bond between two like atoms of a non-metal or metalloid to those atoms.", "Electrons between the atoms, as in an electride, count as an atom's unless the density has a maximum there.", "The values leave out spin–orbit coupling."], "values": {"mean_charges_e": {"Ba": 1.23, "Rh": -0.49, "Pt": -0.63, "B": 0.3}, "charges_of_unlike_sites_e": {"Ba1": 1.29, "Ba2": 1.2}, "mean_basin_volumes_Å3": {"Ba": 21.8, "Rh": 20.9, "Pt": 20.2, "B": 6.6}}, "structure": {"cell": {"a": 5.686, "c": 23.678}, "sites": [["Ba", "3a", 0, 0, 0], ["Ba", "6c", 0, 0, 0.1444], ["Rh", "3b", 0, 0, 0.5], ["Pt", "18h", 0.1634, 0.8366, 0.3964], ["B", "6c", 0, 0, 0.3301]], "relaxed_in": "r²SCAN", "starting_structure": "a calculated one from the Open Quantum Materials Database"}, "ground_state": {"method": "r²SCAN", "program": "our DFT code", "energy_above_hull_meV_per_atom": 76, "magnetic_order": "none"}, "run_times": {"this_property": ["Our DFT code, r²SCAN single point with Bader charges (12 atoms, 500 k-points): 64 s on 4 vCPUs (Intel Xeon)."]}}